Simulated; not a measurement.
{"formula": "C14H8F6N2", "space_group": "P2_1/c", "property": "relaxed structure and formation energy", "method": {"name": "r²SCAN+rVV10", "program": "dft", "known_error": "On molecular and organic crystals with hydrogen in our tests, none with a Hubbard U, it put 14 formation energies 0.1 eV per atom below their measured enthalpies, and made volumes 5% too small, on average. Its competing phases and elements may have used any of our builds. Put on one zero, their energies agreed within 0.13 meV per atom in nine of ten, but about one magnetic run in fifty ended in another state."}, "notes": ["The hull is built from a list of measured and predicted phases of these elements, in the same method. Most of those were relaxed by a learned potential and then loosely by DFT, which in a few left the potential's cell as it was.", "The formation energy leaves out zero-point energy, which matters with so much hydrogen.", "The cohesive energy is relative to free atoms, and not to free molecules.", "An organic compound can lie far above the hull and still keep, since its bonds change only over high barriers.", "The groups are judged by their atoms' distances, and leave out bonds to metals.", "A label such as C1 counts that element's sites, in the structure's order.", "The formation energy is relative to graphite, H₂ molecules, N₂ molecules and F₂ molecules.", "Our list of phases has no other structure of this formula, so none was compared.", "In a crystal of molecules, the gap in r²SCAN+rVV10 was typically 35 to 45% narrower than by G₀W₀ in our tests."], "values": {"formation_energy_eV_per_atom": -0.422, "energy_above_hull_meV_per_atom": 324, "cohesive_energy_eV_per_atom": 5.14, "band_gap_eV": 2.09, "gap_is_direct": false, "least_direct_gap_eV": 2.1, "density_g_per_cm3": 1.75, "volume_Å3_per_atom": 10.09, "magnetic_order": "none", "covalent_groups_of_non_metals_per_formula_unit": {"C14H8F6N2": 1}, "dimensions_of_bonding": 0, "is_polar": false, "nearest_neighbours_Å": {"C–H": 1.08, "N–N": 1.26, "C–F": 1.35, "C–C": 1.38}, "neighbours": {"C1, C2, C3 and C4": "1 H at 1.08 Å and 2 C at 1.38 to 1.40 Å (C–C–C 120°)", "C5": "3 C (1 at 1.39, 1 at 1.41 and 1 at 1.50 Å)", "C6": "2 C at 1.40 and 1.41 Å and 1 N at 1.41 Å", "C7": "3 F at 1.35 Å and 1 C at 1.50 Å", "H1, H2, H3 and H4": "1 C at 1.08 Å", "N": "1 N at 1.26 Å and 1 C at 1.41 Å (N–N–C 114°)", "F1, F2 and F3": "1 C at 1.35 Å"}, "lowest_mixture_of_other_formulas": [{"formula": "NH4(HF)3F", "space_group": "R3c", "share_of_atoms": 0.457, "formation_energy_eV_per_atom": -1.365, "structure_is_from": "the Materials Project"}, {"formula": "C", "share_of_atoms": 0.455}, {"formula": "CF4", "space_group": "C2/c", "share_of_atoms": 0.059, "formation_energy_eV_per_atom": -2.036, "structure_is_from": "the Materials Project"}, {"formula": "N2", "space_group": "P4_2/mnm", "share_of_atoms": 0.029, "formation_energy_eV_per_atom": -0.047, "structure_is_from": "the Materials Project"}], "energy_above_that_mixture_meV_per_atom": 324}, "structure": {"cell": {"a": 4.601, "b": 9.363, "c": 14.585, "beta": 105.61}, "sites": [["C", "4e", 0.0554, 0.1869, 0.0187], ["C", "4e", 0.0546, 0.7408, 0.6488], ["C", "4e", 0.0961, 0.1594, 0.9291], ["C", "4e", 0.1374, 0.7055, 0.9696], ["C", "4e", 0.2435, 0.6487, 0.1374], ["C", "4e", 0.2874, 0.6217, 0.0473], ["C", "4e", 0.3978, 0.5587, 0.2218], ["H", "4e", 0.0228, 0.719, 0.7181], ["H", "4e", 0.1738, 0.1237, 0.0794], ["H", "4e", 0.1752, 0.6832, 0.901], ["H", "4e", 0.2456, 0.0747, 0.9196], ["N", "4e", 0.4842, 0.5096, 0.0411], ["F", "4e", 0.3199, 0.0805, 0.7105], ["F", "4e", 0.2986, 0.0635, 0.2578], ["F", "4e", 0.3274, 0.6022, 0.3016]], "relaxed_in": "r²SCAN+rVV10", "before_relaxation": {"source": "a measured one from the Crystallography Open Database", "space_group": "P2_1/c", "cell": {"a": 4.757, "b": 9.72, "c": 14.642, "beta": 104.69}, "sites": [["C", "4e", 0.0298, 0.1949, 0.0166], ["C", "4e", 0.0665, 0.7482, 0.6483], ["C", "4e", 0.0728, 0.1692, 0.9283], ["C", "4e", 0.1538, 0.7007, 0.9713], ["C", "4e", 0.2481, 0.6446, 0.1372], ["C", "4e", 0.2929, 0.6192, 0.0478], ["C", "4e", 0.392, 0.5576, 0.2203], ["H", "4e", 0.0379, 0.7291, 0.7089], ["H", "4e", 0.1268, 0.1405, 0.0691], ["H", "4e", 0.1855, 0.6842, 0.9107], ["H", "4e", 0.1989, 0.0969, 0.9203], ["N", "4e", 0.4837, 0.5084, 0.0406], ["F", "4e", 0.3139, 0.0747, 0.7101], ["F", "4e", 0.3177, 0.0596, 0.2602], ["F", "4e", 0.3253, 0.5995, 0.2999]]}}, "measured": ["Measured at 200 K: a = 4.757 Å, b = 9.720 Å, c = 14.642 Å and β = 104.69° (Acta Crystallographica E, 2007; COD 2216402). The relaxed volume is 7.6% smaller. In the measured cell, the relaxed fractional coordinates put every atom but H within 0.15 Å of its measured place, and every H within 0.32 Å. A measured place of H is often rough, above all where it was found with X-rays, which hardly see H and put it too near the atom that it is bonded to."], "notes_on_the_results": {"notes": ["DFT reaches this structure both by itself and after a learned potential has taken the relaxation's first steps. No distortion of lower symmetry was looked for, except any that an order of spins or orbitals brings, so the crystal may be unstable against one.", "Its volume ends 8% smaller than in the measured structure from which it began. The calculation leaves out thermal and zero-point expansion.", "The strongest bonds, judged by their lengths, form separate C₁₄H₈N₂F₆ groups, and the shortest contact between those is H–F at 2.48 Å. Between atoms other than H it is F–F at 2.80 Å.", "No moments survive from a start with parallel spins.", "The band gap is indirect, from a point near k = (0.3, 0.06, −0.68) to the zone-boundary point k = (0.5, 0, 0). At their nearest, the two edges' k-points lie 0.29 Å⁻¹ apart. The least direct gap lies at the zone-boundary point k = (0.5, 0, 0). Here k is in the reciprocal axes of the conventional cell."]}, "run_times": {"relaxation_and_ground_state": ["The learned potential PET-MAD, first guess at the structure, which DFT may not use (60 atoms): 19 s on 4 vCPUs (Intel Xeon).", "r²SCAN+rVV10 single point, 2 runs (60 atoms, 16 k-points, spin-polarised): 10 to 14 s each on 16 vCPUs (AMD EPYC).", "r²SCAN+rVV10 relaxation, 3 runs (60 atoms): from 21 s (8 k-points, 13 steps) to 58 s (16 k-points, 13 steps) on 16 vCPUs, summing to 1.8 min.", "r²SCAN+rVV10 single point with band energies, 3 runs (60 atoms, 16 k-points): from 16 s (bands at 49 k-points) to 22 s (bands at 10 k-points) on 16 vCPUs, summing to 60 s.", "Together these used 52 vCPU-minutes."]}}